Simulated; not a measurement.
{"formula": "KCd4AsP2", "space_group": "R-3m", "property": "Bader charges", "method": {"name": "r²SCAN+rVV10, with Bader's analysis of the density", "program": "our DFT code", "known_error": "In our tests on over 100 crystals, our DFT code's and VASP's mean charges of an element differed by 0.01 e in the median, and by about 0.3 e at most, in perchlorates, where our DFT code's match a calculation with all the electrons."}, "notes": ["A Bader charge is not an oxidation state: in a salt it's usually smaller, and in an alloy it also counts how the atoms share the space.", "Our own script averages the atoms' charges, and gives any maximum of the density on a bond between two like atoms of a non-metal or metalloid to those atoms."], "caution": "The crystal's structure or ground state is in some doubt; see the notes after the results.", "values": {"mean_charges_e": {"K": 0.78, "Cd": 0.56, "As": -0.99, "P": -1.02}, "mean_basin_volumes_Å3": {"K": 20.8, "Cd": 22.0, "As": 28.0, "P": 30.3}}, "structure": {"cell": {"a": 4.378, "c": 35.666}, "sites": [["K", "3a", 0, 0, 0], ["Cd", "6c", 0, 0, 0.2], ["Cd", "6c", 0, 0, 0.4076], ["As", "3b", 0, 0, 0.5], ["P", "6c", 0, 0, 0.2722]], "relaxed_in": "r²SCAN+rVV10", "starting_structure": "a calculated one from the Open Quantum Materials Database"}, "ground_state": {"method": "r²SCAN+rVV10", "program": "our DFT code", "energy_above_hull_meV_per_atom": 0, "magnetic_order": "none"}, "notes_on_the_results": {"notes": ["The remaining notes are on the crystal's structure and ground state.", "In r²SCAN+rVV10, a gap as narrow as this crystal's is often half the real one, or less."]}, "run_times": {"this_property": ["Our DFT code, r²SCAN+rVV10 single point with Bader charges (8 atoms, 242 k-points): 33 s on 4 vCPUs (Intel Xeon)."]}}